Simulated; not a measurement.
{"formula": "HfMoSb4", "space_group": "Cm", "property": "Bader charges", "method": {"name": "r²SCAN, with Bader's analysis of the density", "program": "our DFT code", "known_error": "In our tests on over 100 crystals, our DFT code's and VASP's mean charges of an element differed by 0.01 e in the median, and by about 0.3 e at most, in perchlorates, where our DFT code's match a calculation with all the electrons."}, "notes": ["Sites are numbered by element in the order of the structure's list, and are given only where an element's atoms differ by 0.05 e or more.", "A Bader charge is not an oxidation state: in a salt it's usually smaller, and in an alloy it also counts how the atoms share the space.", "Our own script averages the atoms' charges, and gives any maximum of the density on a bond between two like atoms of a non-metal or metalloid to those atoms.", "Electrons between the atoms, as in an electride, count as an atom's unless the density has a maximum there.", "The values leave out spin–orbit coupling."], "caution": "The crystal's structure or ground state is in some doubt; see the notes after the results.", "values": {"mean_charges_e": {"Hf": 1.45, "Mo": 0.37, "Sb": -0.46}, "charges_of_unlike_sites_e": {"Sb1": -0.4, "Sb2": -0.49, "Sb3": -0.68, "Sb4": -0.25}, "mean_basin_volumes_Å3": {"Hf": 15.2, "Mo": 17.2, "Sb": 26.6}}, "structure": {"cell": {"a": 10.316, "b": 3.664, "c": 8.443, "beta": 119.63}, "sites": [["Hf", "2a", 0, 0, 0], ["Mo", "2a", 0.3042, 0, 0.3831], ["Sb", "2a", 0.2925, 0, 0.7136], ["Sb", "2a", 0.5609, 0, 0.3074], ["Sb", "2a", 0.7565, 0, 0.0976], ["Sb", "2a", 0.9952, 0, 0.6449]], "relaxed_in": "r²SCAN", "starting_structure": "a calculated one from the Materials Project"}, "ground_state": {"method": "r²SCAN", "program": "our DFT code", "energy_above_hull_meV_per_atom": 0, "magnetic_order": "none"}, "notes_on_the_results": {"notes": ["The remaining notes are on the crystal's structure and ground state.", "The ground state's bands, in r²SCAN, touch or overlap only slightly, and that functional can close a real gap."]}, "run_times": {"this_property": ["Our DFT code, r²SCAN single point with Bader charges (6 atoms, 756 k-points): 23 s on 16 vCPUs (AMD EPYC)."]}}